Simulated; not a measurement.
{"formula": "BaAu2O4", "space_group": "I4_1/a", "property": "point defect", "of": {"defect": "N on O's site"}, "method": {"name": "r²SCAN supercell at one k-point, searched from several starting structures in PBEsol, corrected for its size, and set against HSE06's band edges", "program": "VASP 6.6.1, with our DFT code for the band edges and the permittivity, and pydefect 0.10.1 for the correction", "known_error": "Twenty-four acceptors' levels were 0.26 eV from measured ones on average, and mostly too deep; formation energies were 0.5 eV off for Schottky and Frenkel pairs, nearly all in halides, and a like calculation of neutral oxygen vacancies was 0.8 eV off."}, "notes": ["Charges from +1 to −1 were calculated, in a supercell of 70 atoms whose images lie 10.3 Å apart. There, at one mean-value k-point, away from Γ, VASP relaxed eight defect structures with PBEsol, and then, with r²SCAN, the best at each charge that the defect held. A relaxation stops, often at its first step in the second functional, once it is predicted to gain under 4 meV more in the first or 8 meV in the second, and that gain is counted. One that runs out of steps may have up to 50 meV left. The size correction (after Kumagai and Oba) uses a static permittivity of 9.5 to 11.4 by axis.", "The remaining notes are on the crystal's structure and ground state.", "In our tests on compounds of Rh, Ir, Pd, Pt or Au with oxygen or a halogen, the gap in r²SCAN was typically 30 to 50% narrower than HSE06's, which may itself be too wide."], "caution": "Some of these results are doubtful; see the notes after them.", "structure": {"origin_choice": 2, "cell": {"a": 6.472, "c": 10.27}, "sites": [["Ba", "4a", 0, 0.25, 0.125], ["Au", "8d", 0, 0, 0.5], ["O", "16f", 0.1491, 0.0153, 0.3291]], "relaxed_in": "r²SCAN", "starting_structure": "a measured one from the Crystallography Open Database"}, "values": {"host_band_gap_eV": 3.1, "stable_charges": [1, 0, -1], "transition_levels": [{"charges": "+1/0", "above_valence_band_eV": 0.48, "below_conduction_band_eV": 2.62}, {"charges": "0/-1", "above_valence_band_eV": 2.44, "below_conduction_band_eV": 0.66}], "formation_energy_with_fermi_level_at_valence_band_top_eV": {"+1": 3.0, "0": 3.49, "-1": 5.93}, "formation_energy_with_fermi_level_in_mid_gap_eV": 3.49, "growth_for_these_energies": {"chemical_potentials_from_elements_at_0_K_eV": {"N": -1.03, "O": -0.89}, "in_equilibrium_with": ["elemental Au", "N₂ gas at 1000 K and 1 bar", "solid Ba₂AuO₃ (structure by analogy)"]}, "unpaired_electrons": {"+1": 0, "0": 1, "-1": 0}, "capture_of_a_carrier": {"charge_before": -1, "captures": "hole", "zero_phonon_line_eV": 2.44, "relaxation_energy_eV": 0.28, "mean_phonon_energy_meV": 49, "huang_rhys_factor": 5.7, "classical_barrier_to_nonradiative_capture_eV": 4.15, "emission_peak_if_radiative_eV": 2.16, "emission_width_at_300_K_eV": 0.32}}, "ground_state": {"method": "r²SCAN", "program": "our DFT code", "energy_above_hull_meV_per_atom": 0, "magnetic_order": "none"}, "notes_on_the_results": {"notes": ["Aligned by the mean electrostatic potential, HSE06's valence-band top lies 0.89 eV below r²SCAN's, and its conduction-band bottom 0.41 eV above r²SCAN's, whose gap is 1.79 eV with the supercell's settings. These values leave out spin–orbit coupling, which narrows the ground state's gap by 0.09 eV. Unless it is said below, a deep level stays put while those edges move, so its depth changes by that edge's shift.", "At a charge of −1, it has 2 Au at 1.99 Å and 2 Ba at 2.72 to 2.77 Å, where O had 2 Au at 2.01 Å and 2 Ba at 2.77 Å. At a charge of 0, with one unpaired electron and 74% of the atoms' spin on one N, it has 2 Au at 1.96 Å and 2 Ba at 2.84 Å, where O had 2 Au at 2.01 Å and 2 Ba at 2.77 Å. At a charge of +1, it has 2 Au at 1.93 Å and 2 Ba at 2.87 Å, where O had 2 Au at 2.01 Å and 2 Ba at 2.77 Å.", "By these energies the crystal can't form from O₂ at 1000 K and 1 bar (−1.10 eV for O), so the growth that needs the least of that gas is taken, whether or not it is the best.", "At a charge of −1 the defect can capture a hole from the valence-band top, which frees 2.44 eV. The atoms then move, by 1.7 amu^½ Å in mass-weighted distance, and give 0.28 eV to phonons, so the emission peaks at 2.16 eV. Of that relaxation, 0.13 eV is the correction for the cell's size, mostly for the ions' polarisation beyond it. The motion and its forces are only those within the cell. By the forces that set off that motion, the phonons' mean energy is 49 meV, and so the Huang–Rhys factor is 5.7. That makes the band 0.28 eV wide at half its height in the cold, and 0.32 eV at 300 K. The two states' parabolas cross 4.2 eV up, which is the classical barrier to capture without light. Any error in HSE06's gap passes into these energies. Stiff modes rule the phonons' mean energy, so the Huang–Rhys factor is a lower bound. In our tests in GaN, this method's emission peaks were 0.15 to 0.9 eV too low.", "The level (+1/0) lies inside r²SCAN's own valence band, and would leave the gap if it moved with that edge to HSE06's. Only the nearest neighbours are listed, so longer bonds may be left out. HSE06 often makes so wide a gap too narrow, by a few tenths of an eV or, in the widest, by over 2 eV, so levels may lie further from one edge or both than is given, and one just inside the true gap may be missed. The edges' error also passes into the formation energies of charged states, and of those with a shallow or localised carrier."]}, "run_times": {"this_property": ["Our DFT code, r²SCAN single point (14 atoms, 4×4×4 k-mesh): 10 s on 4 vCPUs (AMD EPYC).", "Our DFT code, HSE06 single point with band energies (14 atoms, 4×4×4 k-mesh, bands at 2 k-points): 59 s on 16 vCPUs (AMD EPYC).", "Our DFT code, r²SCAN single point with band energies (14 atoms, 5×5×5 k-mesh, bands at 4 k-points): 13 s on 4 vCPUs (AMD EPYC).", "Our DFT code, r²SCAN DFPT Γ-point phonons, permittivity and Born charges with their ground state (14 atoms, 75 k-points, further k-points of its own for the field's response): 1.7 min on 4 vCPUs (Intel Xeon Platinum 8375C).", "pydefect, finite-size charge corrections, 9 runs: 2 s each on 4 vCPUs (AMD EPYC), summing to 18 s.", "Its runs, timed or not, include those on the perfect crystal, and any on an element, but not those behind its hull of competing phases."]}}